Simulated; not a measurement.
{"formula": "LaAu12Al6", "space_group": "R-3m", "property": "optical response and colour of a metal", "method": {"name": "r²SCAN", "program": "dft", "known_error": "In our tests on 21 metals, its reflectance near 633 nm missed the measured one by 4 percentage points in the median, but by 19 to 28 in copper, TiN and AuAl₂, and in an earlier test by 38 in VN."}, "notes": ["The spectrum is that of independent particles, without local fields or spin–orbit coupling. The free electrons' damping isn't calculated, but taken as 0.1 eV. The transitions between bands are smeared by 0.1 eV, and their lifetimes, which would smooth peaks and dips, are left out.", "A reflectance is a flat surface's at normal incidence, and the colour is that of its mirror reflection in daylight. They and ε are means over polarisations. The film is free-standing and has that mean ε, and the sunlight is AM1.5G. The sphere is far smaller than the wavelength, and a value for a range is a mean over photon energy.", "r²SCAN puts the filled d bands of Au too high, so any transitions from them begin too low, in a true metal by some tenths of an eV. r²SCAN misplaces the f levels of La, so the transitions from or to them are unreliable.", "The lowest plasmon is taken as the first energy at which ε₁ rises through zero with an ε₂ under 2, or under 5 if that zero is sharp. The strongest peak of energy loss can lie far higher. Over 8 eV ε₁ often grazes zero, so the plasmon can be many eV wide, and another zero could have counted. Its energy hasn't been tested against measurement."], "values": {"unscreened_plasma_energy_of_free_electrons_eV": 4.65, "least_unscreened_plasma_energy_over_polarisations_eV": 4.35, "polarisation_of_plasmon_and_onset": "along c", "lowest_plasmon_eV": 10.39, "interband_onset_eV": null, "reflectance_percent": {"450 nm": 67, "550 nm": 73, "633 nm": 74, "650 nm": 75}, "permittivity_at_633_nm": {"ε1": -18, "ε2": 19}, "interband_ε2": {"0.5 eV": 143, "0.75 eV": 101, "1 eV": 67, "1.25 eV": 44, "1.5 eV": 29, "2 eV": 18, "3 eV": 8.0, "5 eV": 4.6}, "plasmonic_quality_−ε1/ε2_at_633_nm": 0.96, "colour_CIELAB": {"L*": 88, "a*": -1, "b*": 4, "C*": 4}, "sunlight_absorbed_by_an_opaque_piece_percent": 24, "daylight_through_a_10_nm_film_percent": 23, "width_of_hyperbolic_range_eV": 0.0, "absorption_of_a_small_sphere_in_water_um2_per_um3": {"400 to 700 nm": 16, "700 to 1350 nm": 2.6}, "mean_interband_ε2_from_800_to_2500_nm": 72}, "structure": {"cell": {"a": 11.802, "c": 8.811}, "sites": [["La", "3a", 0, 0, 0], ["Au", "18g", 0.3809, 0, 0.5], ["Au", "18h", 0.0843, 0.9157, 0.3006], ["Al", "18h", 0.1375, 0.8625, 0.5843]], "relaxed_in": "r²SCAN", "starting_structure": "a calculated one from the Alexandria database"}, "ground_state": {"method": "r²SCAN", "program": "dft", "energy_above_hull_meV_per_atom": 73, "magnetic_order": "none"}, "notes_on_the_results": {"notes": ["The free electrons' plasma energy is 4.65 eV (4.4 across c and 5.2 along c). The plasmon is given for light polarised along c, where the crystal conducts best. With the transitions between bands, the lowest plasmon lies at 10.39 eV, where that polarisation's ε₁ rises through zero and ε₂, with the free electrons' part, is 2.0.", "For light polarised along c, the ε₂ of the transitions between bands is already over 1 at 0.3 eV, the lowest energy that is looked at, so no onset is given. A clear window, in which it stays under 1 just above the plasmon, is looked for only where the plasmon lies under 5 eV.", "At 633 nm, depending on the polarisation, it reflects 75% across c and 72% along c, a contrast of 3 points.", "The absorption of a small sphere of it in water has no strong, clear peak between 0.5 and 5 eV, but rises to 97 μm² per μm³ by 5 eV. The sphere's plasmon needs ε₁ near −3.5 and a small ε₂."]}, "run_times": {"this_property": ["r²SCAN single point with independent-particle optics (19 atoms, 176 k-points, 245 bands, k·p interpolation between the k-points): 4.6 min on 4 vCPUs (Intel Xeon)."]}}